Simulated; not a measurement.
{"formula": "Cs2RbRuF6", "space_group": "Fm-3m", "property": "refractive index and optical absorption", "method": {"name": "r²SCAN by independent particles, moved to HSE06's gap, without excitons, local fields, phonons or spin–orbit coupling", "program": "dft", "known_error": "We have no test on magnets, and in our tests on 54 other crystals with direct gaps over 1.2 eV, it missed the refractive index measured below the gap by 3% on average."}, "notes": ["The onsets share the error of HSE06's gap. In our one test on a magnet of a 4d or 5d metal HSE06's gap was about 2 eV wider than the measured one, and in 44 magnetic insulators of 3d metals it missed by 0.7 eV on average.", "The remaining notes are on the crystal's structure and ground state.", "r²SCAN can choose the wrong magnetic order, or give one to a crystal that really has none."], "caution": "Some of these results are doubtful; see the notes after them.", "values": {"refractive_index_at_long_wavelengths": 1.54, "electronic_permittivity": 2.37, "refractive_index_at_589_nm": 1.55, "abbe_number": null, "onset_of_direct_absorption_at_1_per_μm_eV": 7.02, "onset_above_band_gap_eV": 4.36, "onset_of_direct_absorption_at_10_per_μm_eV": 7.47, "direct_absorption_at_589_nm_per_μm": 0, "efficiency_of_an_ideal_solar_cell_0.5_μm_thick_by_direct_absorption_percent": 0.0}, "structure": {"cell": {"a": 9.291}, "sites": [["Cs", "8c", 0.25, 0.25, 0.25], ["Rb", "4a", 0, 0, 0], ["Ru", "4b", 0.5, 0.5, 0.5], ["F", "24e", 0.2843, 0, 0]], "relaxed_in": "r²SCAN", "starting_structure": "a calculated one from the Materials Project"}, "ground_state": {"method": "r²SCAN", "program": "dft", "energy_above_hull_meV_per_atom": 0, "magnetic_order": "ferromagnetic", "kind_of_order_is_decided_in_this_method": false}, "notes_on_the_results": {"notes": ["Every transition is moved up by 1.86 eV, which makes the least direct gap 2.66 eV, as in HSE06. That is also its band gap.", "The transition across r²SCAN's least direct gap, at X, is forbidden or nearly so: its Kane energy 2|p|²/m is under 0.01 eV. No transition at that point up to 3.0 eV higher has a mean Kane energy of 1 eV.", "Direct absorption that is under 1 per μm, but can still matter in a thick piece, begins at the least direct gap of 2.66 eV.", "Some polarisation reaches 1 per μm at 6.97 eV, and at 7.05 eV all of them do, a spread of 0.08 eV.", "Up to 10 eV, the mean ε₂, smoothed by 0.1 eV, has peaks of 1.4 at 7.6 eV, 1.5 at 8.9 eV and 2.4 at 9.4 eV.", "The mean index rises by 0.0076 from 656 to 486 nm, for an Abbe number of 72.5, which doesn't count, since the crystal absorbs at or near those wavelengths.", "Sunlight (AM1.5G) offers 4.4 mA/cm² above the band gap of 2.66 eV, of which a film 500 nm thick on a mirror, with no reflection at its front, absorbs 0.0. With only the radiative loss of a perfect absorber with that gap, a film's efficiency would be 0.0%. That is as uncertain as the absorption near the edge.", "The shift exceeds the gap that it corrects, so the strength of the absorption near the edge is uncertain. Where that absorption is strong, the index is uncertain too, even at long wavelengths. In a magnet one shift for all transitions is crude, and those within an ion's own shell, which colour many such crystals, are missing. Its magnetic order, with its orbitals, has less symmetry than the given structure, and so adds to any difference between polarisations. Domains, or warmth, would average that part out.", "The remaining notes are on the crystal's structure and ground state.", "The magnetic order is undecided, since the lowest states are too close to rank with confidence.", "A distortion to a lower symmetry strains the crystal by up to 0.9% and shifts atoms by up to 0.02 Å, which is averaged out in the structure that is given.", "Without a U, the gap in r²SCAN of a compound with moments on an open d shell can be several times too narrow.", "The ground state leaves out spin–orbit coupling, which is strong on Ru, and can change or remove the moments, and with them the order and any gap."]}, "run_times": {"this_property": ["HSE06 single point with band energies (10 atoms, 75 k-points, bands at 4 k-points, spin-polarised): 42 s on 16 vCPUs (Intel Xeon).", "r²SCAN single point with independent-particle optics (10 atoms, 200 k-points, 100-point k-mesh for the optics, 87 bands, k·p interpolation between the k-points, spin-polarised): 74 s on 4 vCPUs (Intel Xeon).", "r²SCAN single point with independent-particle optics (10 atoms, 200 k-points, 1 k-point for the optics, 20 empty bands, spin-polarised): 41 s on 4 vCPUs (Intel Xeon).", "Together these used 19 vCPU-minutes."]}}